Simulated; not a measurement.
{"formula": "Ba2NiTeO6", "space_group": "Fm-3m", "property": "relaxed structure and formation energy", "method": {"name": "r²SCAN+U (U = 2.4 eV on Ni)", "program": "dft", "known_error": "On oxides and halides with a U in our tests, it missed measured formation enthalpies by 0.03 eV per atom and volumes by 1% on average. Its competing phases and elements may have used any of our builds. Put on one zero, their energies agreed within 0.13 meV per atom in nine of ten, but about one magnetic run in fifty ended in another state."}, "notes": ["A learned potential took the relaxation's first steps, and DFT finished it. No distortion of lower symmetry was looked for, except any that an order of spins or orbitals brings, so the crystal may be unstable against one.", "The values with spin–orbit coupling rest on a further run, with no atom moved and the spins started along c. All the others leave it out.", "The hull is built from a list of measured and predicted phases of these elements, in the same method. Most of those were relaxed by a learned potential and then loosely by DFT, which in a few left the potential's cell as it was.", "The energies of the metals with a U, and of O₂, F₂ and Cl₂, each have a shift that is fitted to measured formation enthalpies.", "The formation energy is relative to bcc Ba, Ni's fitted energy, trigonal Te and O₂'s fitted energy.", "Its gap is called direct or indirect in the zone of the magnetic cell, which is twice as large as the crystal's primitive cell and folds its bands.", "In our tests on oxides of divalent Mn or Ni, the gap in r²SCAN with a U was mostly too narrow, by up to 1.8 eV.", "r²SCAN+U can choose the wrong magnetic order, or give one to a crystal that really has none."], "values": {"formation_energy_eV_per_atom": -2.197, "energy_above_hull_meV_per_atom": 6, "band_gap_eV": 2.27, "gap_is_direct": true, "least_direct_gap_eV": 2.27, "density_g_per_cm3": 6.91, "volume_Å3_per_atom": 13.38, "magnetic_order": "antiferromagnetic", "kind_of_order_is_decided_in_this_method": true, "net_moment_μB_per_formula_unit": 0.0, "formation_energy_with_spin_orbit_eV_per_atom": -2.19, "band_gap_with_spin_orbit_eV": 2.27, "dimensions_of_bonding": 3, "is_polar": false, "nearest_neighbours_Å": {"Te–O": 1.94, "Ni–O": 2.12, "Ba–O": 2.87}, "neighbours": {"Ba": "12 O at 2.87 Å [BaO₁₂ cuboctahedron]", "Ni": "6 O at 2.12 Å [NiO₆ octahedron]", "Te": "6 O at 1.94 Å [TeO₆ octahedron]", "O": "1 Te at 1.94 Å, 1 Ni at 2.12 Å (Te–O–Ni 180°) and 4 Ba at 2.87 Å"}, "shortest_distances_of_other_pairs_Å": {"Ba–Ni": 3.52}, "lowest_mixture_of_other_formulas": [{"formula": "Ba3TeO6", "space_group": "P-1", "share_of_atoms": 0.5, "formation_energy_eV_per_atom": -2.586, "structure_is_by_analogy": true}, {"formula": "BaNi2TeO6", "space_group": "P312", "share_of_atoms": 0.5, "formation_energy_eV_per_atom": -1.749, "structure_is_from": "our own calculations"}], "energy_above_that_mixture_meV_per_atom": -30}, "measured": ["Measured on Ba2NiTeO6 (R-3m): volume 13.87 Å³/atom (diffraction)."], "structure": {"cell": {"a": 8.119}, "sites": [["Ba", "8c", 0.25, 0.25, 0.25], ["Ni", "4a", 0, 0, 0], ["Te", "4b", 0.5, 0.5, 0.5], ["O", "24e", 0.2611, 0, 0]], "relaxed_in": "r²SCAN+U (U = 2.4 eV on Ni)", "before_relaxation": {"source": "a calculated one from the Alexandria database", "space_group": "Fm-3m", "cell": {"a": 8.217}, "sites": [["Ba", "8c", 0.25, 0.25, 0.25], ["Ni", "4a", 0, 0, 0], ["Te", "4b", 0.5, 0.5, 0.5], ["O", "24e", 0.261, 0, 0]]}}, "notes_on_the_results": {"notes": ["Through its 12 O, Ba shares faces with 6 Ba, 4 Ni and 4 Te, and corners with 12 Ba. Through its 6 O, Ni shares faces with 8 Ba, and corners with 6 Te. Through its 6 O, Te shares faces with 8 Ba, and corners with 6 Ni.", "The crystal lies 6 meV per atom above another structure of this formula, a measured one (COD 1537536) in space group R-3m. That structure has a formation energy of −2.203 eV per atom and 14.0 Å³ per atom, and is listed with 20 atoms in its primitive cell. On its own mesh of k-points, that structure's gap is 3.4 eV in r²SCAN+U (a full calculation may find another magnetic order, and a gap that differs by about 1 eV).", "The relaxed crystal is itself among the listed phases, one from our own calculations.", "Occupations of the d shells' natural orbitals, out of 1 for each spin, with U = 2.4 eV on Ni: Ni, majority 1.00 × 3, 0.99 × 2 and minority 1.00 × 3, 0.12 × 2."]}, "run_times": {"relaxation_and_ground_state": ["The learned potential PET-OMat, first guess at the structure, which DFT may not use (10 atoms): 8 s on 4 vCPUs (Intel Xeon).", "r²SCAN+U single point, 7 runs: from 5 s (10 atoms, 4×4×4 k-mesh, light settings) to 15 s (20 atoms, 32 k-points, spin-polarised, light settings) on 4 vCPUs (AMD EPYC), summing to 65 s.", "r²SCAN+U single point (20 atoms, 150 k-points, spin-polarised): 9 s on 16 vCPUs (AMD EPYC).", "r²SCAN+U relaxation (10 atoms, 4×4×4 k-mesh, spin-polarised, 5 steps): 11 s on 4 vCPUs (AMD EPYC).", "r²SCAN+U relaxation (20 atoms, 36 k-points, spin-polarised, 4 steps): 10 s on 16 vCPUs (AMD EPYC).", "r²SCAN+U single point with band energies, 2 runs (20 atoms, 150 k-points, spin-polarised): 10 s (bands at 5 k-points) and 21 s (bands at 64 k-points) on 16 vCPUs (AMD EPYC).", "r²SCAN+U single point with band energies (20 atoms, 36 k-points, bands at 9 k-points, spin-polarised): 18 s on 4 vCPUs (AMD EPYC).", "r²SCAN+U+SOC single point with band energies (20 atoms, 36 k-points, bands at 9 k-points): 23 s on 16 vCPUs (AMD EPYC).", "Together these used 26 vCPU-minutes."]}}